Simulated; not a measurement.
{"formula": "BaNiSe2", "space_group": "P4/nmm", "property": "electric field gradients and quadrupole couplings", "method": {"name": "r²SCAN", "program": "our DFT code", "known_error": "In our tests on 74 crystals, none a known magnet or with a U, 83 quadrupole couplings lay typically 10% from the measured ones, but small ones can be far off, and in four salts with nearly degenerate d orbitals Fe's Mössbauer splittings were mostly 1.6 to 3 times too large."}, "notes": ["The gradients are for atoms at rest. Vzz is the tensor's principal value of largest size. A coupling is the size of eQVzz/h, for the isotope's tabulated quadrupole moment Q (Stone, IAEA, INDC(NDS)-0833, 2021). A site's number counts its element's sites in the structure's order.", "The gradient at Ni is less sure than the known error says. In our repeats of gradients over 0.3 × 10²¹ V/m² that passed our other checks, our DFT code's and VASP's sizes differed by over a quarter at 17 of 48 sites of Ni and 12 of 44 of Ir, against 4% of all others.", "The gradients are those of the magnetic state, whose order, uneven filling of the orbitals or slight distortion can give a site a gradient or an asymmetry that the structure's symmetry forbids. Where it makes a site's atoms differ, the largest is given. An NQR line leaves out the hyperfine field of that order, which would split it.", "The remaining notes are on the crystal's structure and ground state.", "Without a U, r²SCAN can turn an insulating sulfide or selenide with moments into a metal, as r²SCAN did GaV₄S₈ in our tests, though most such metals had no gap in HSE06 either.", "r²SCAN can give a metal moments that are too large, or that the real one lacks, and can choose the wrong order."], "caution": "Some of these results are doubtful; see the notes after them.", "structure": {"origin_choice": 2, "cell": {"a": 4.659, "c": 9.276}, "sites": [["Ba", "2c", 0.25, 0.25, 0.3014], ["Ni", "2c", 0.25, 0.25, 0.9136], ["Se", "2a", 0.75, 0.25, 0], ["Se", "2c", 0.25, 0.25, 0.6538]], "relaxed_in": "r²SCAN", "starting_structure": "a calculated one from the Open Quantum Materials Database"}, "values": {"sites": {"Ba": {"Vzz_1e21_V_per_m2": 5.34, "asymmetry": 0.14, "Vzz_axis": "along c (along its bonds to Ni and Se)", "isotope": "137Ba", "quadrupole_coupling_size_MHz": 30.5, "highest_NQR_line_MHz": 15.3}, "Ni": {"Vzz_1e21_V_per_m2": -2.85, "asymmetry": 0.08, "isotope": "61Ni", "quadrupole_coupling_size_MHz": 11.2, "highest_NQR_line_MHz": 5.59}, "Se1": {"Vzz_1e21_V_per_m2": -6.61, "asymmetry": 0.46}, "Se2": {"Vzz_1e21_V_per_m2": 15.2, "asymmetry": 0.05}}}, "ground_state": {"method": "r²SCAN", "program": "our DFT code", "energy_above_hull_meV_per_atom": 35, "magnetic_order": "antiferromagnetic"}, "notes_on_the_results": {"notes": ["At Ni, Se1 and Se2, a coarser mesh of k-points may change the gradient by up to a quarter, or by 0.04 × 10²¹ V/m² where it is small.", "The remaining notes are on the crystal's structure and ground state.", "In its magnetic order, a distortion strains the crystal by up to 0.3%, which is averaged out in the structure that is given."]}, "run_times": {"this_property": ["Our DFT code, r²SCAN single point with electric field gradients, 2 runs (16 atoms, spin-polarised): 33 s (216 k-points) and 79 s (480 k-points) on 16 vCPUs (AMD EPYC)."]}}